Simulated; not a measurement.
{"property": "XPS core-level shifts at a defect", "host": "wurtzite GaN", "formula": "GaN", "space_group": "P6_3mc", "defect": "Zr on a site of Ga", "symbol": "Zr_Ga(+1)", "charge": 1, "series": ["Core-level shifts of the host's atoms around a guest on a site of Ga in wurtzite GaN"], "method": "Every value is calculated by DFT, and not measured, in the plane-wave PAW program VASP 6.6.1. The cell has 156 sites, on a lattice from r²SCAN in our DFT code, with one mean-value k-point, a cutoff of 410 eV, a finer grid for the density than usual and the PAW files Ga_d_GW, N and Zr_sv. The start is the lowest state of this charge in an earlier search of many sites, shapes and spins, in r²SCAN and HSE06. Its relaxation is in the meta-GGA r²SCAN, as a closed shell. That state's bonds, charges and core levels are used to choose at most three atoms, within 5.5 Å of the defect. On that structure, r²SCAN, the screened hybrid HSE06 and the GGA PBEsol give each one's binding energy as the difference of two total energies (ΔSCF), without and with a whole core hole. Its electron leaves the cell, the valence electrons relax, and the atoms and the other core electrons are held. The hole has no spin, and there is no spin–orbit coupling. Such an energy holds a constant of the PAW file, so only its shift is given, from a reference in the same supercell. Our own code aligns each cell with the perfect one by its far atoms' core levels, and takes out the potential of a charged defect's images, as Kumagai and Oba's point charges (Phys. Rev. B 89, 195205) in the crystal's calculated static permittivity. Bader charges are from critic2, with the smooth valence density summed in the whole density's basins, so they can differ from all-electron ones. The warm-ups start from neutral atoms' density, which in a charged cell draws a harmless warning from VASP's mixer (BRMIX).", "definitions": "A positive shift is to a higher binding energy. It's that between two peaks of one sample, with one Fermi level, in the limit of few defects. A defect that moves the Fermi level also moves all the peaks together, which isn't counted. A charged defect's own potential is counted, with no screening by free carriers or by a nearby defect of the other sign. The initial-state part is from the Kohn–Sham core level in the ground state, and the screening part is the rest, which is negative where the electrons screen the hole better than at the reference. The final state is the one that an SCF with a closed shell reached, and there are no satellites, widths or intensities. Few atoms lie beside a dilute defect, so a shift doesn't show that its peak could be seen. A small v is a vacancy.", "lab_check": "This method missed its lab check, whose mark was a mean miss of 25%. On 36 shifts of a host's atom with one or two known bonds changed, r²SCAN's mean miss was 0.63 eV, or 56% of the measured shifts' mean size (59% in HSE06 and 52% in PBEsol). Of the 34 that were measured at 0.3 eV or more, it gave 33 the right sign and 1 almost no shift, but it gave the smaller shift of Si–H in silicon the wrong sign. All are lines of O, C, Si, Ge or As, so no metal's line was checked, and none was measured at a lone defect in a bulk crystal. They are of the same bond at a surface, at an interface or in a film, where its strain, screening and charge differ. Our shift was too large in 13 of the 14 where our defect was charged (mostly O–H), and too small in 15 of the 22 where it was neutral. On 6 shifts between two forms of a guest, mostly in heavily doped or implanted samples, r²SCAN's mean miss was 2.55 eV (89%), with every sign right. Most of that miss is from two shifts in SiO₂ between forms of opposite charge, which it made about 2.5 times too large.", "known_error": "In our tests in r²SCAN, a cell about twice as large moved 35 shifts at 16 charged defects by a mean 0.02 eV (1.5% of their mean size) and at most 0.08, and 12 shifts at 6 neutral ones by a mean 0.04 eV (6%) and at most 0.15, at a deep defect in silicon. A cutoff of 600 eV with harder PAW files for the light elements moved 20 shifts by a mean 0.01 eV (0.7%). Like atoms' core levels in the perfect cells differ by up to 0.04 eV, and mostly by under 0.01, so a shift of under 0.1 eV means little. Searching 61 defects again, with three times the random moves, found a lower state at 7 of their 183 stable charges (4%).", "notes": ["Zr's own line isn't given, as this defect is the reference for Zr's other forms in this crystal."], "lines": [{"line": "N 1s", "atom": "N5", "which": "the N whose bonds the defect changes most, or one of several such, which is on or near a site of its own, 2.1 Å from the nearest part of the defect", "neighbours_in_r²SCAN": "3 Ga at 1.97 Å and 1 Zr at 2.06 Å", "Bader_charge_in_r²SCAN_e": -1.65, "against": "the line of N in the perfect crystal", "shift_eV": {"r²SCAN": 0.38, "HSE06": 0.41, "PBEsol": 0.36}, "agreement_between_methods": "The three methods agree on the sign. They span 0.05 eV, or 13% of their mean size.", "parts_in_r²SCAN_eV": {"initial_state": 0.4, "screening": -0.02}, "alignment_and_images_included_in_r²SCAN_eV": 0.4, "reference_sites_in_r²SCAN": [{"neighbours": "4 Ga at 1.95 Å", "Bader_charge_e": -1.61}]}, {"line": "N 1s", "atom": "N6", "which": "of the N at and around the defect, the one with the largest initial-state shift, which is on or near a site of its own, 3.1 Å from the nearest part of the defect", "neighbours_in_r²SCAN": "4 Ga at 1.96 to 1.99 Å", "Bader_charge_in_r²SCAN_e": -1.63, "against": "the line of N in the perfect crystal", "shift_eV": {"r²SCAN": 0.51, "HSE06": 0.53, "PBEsol": 0.49}, "agreement_between_methods": "The three methods agree on the sign. They span 0.04 eV, or 8% of their mean size.", "parts_in_r²SCAN_eV": {"initial_state": 0.58, "screening": -0.07}, "alignment_and_images_included_in_r²SCAN_eV": 0.39, "reference_sites_in_r²SCAN": [{"neighbours": "4 Ga at 1.95 Å", "Bader_charge_e": -1.61}]}, {"line": "Ga 2p", "atom": "Ga18", "which": "of the Ga at and around the defect, the one with the largest initial-state shift, which is on or near a site of its own, 3.3 Å from the nearest part of the defect", "neighbours_in_r²SCAN": "4 N at 1.93 to 1.97 Å", "Bader_charge_in_r²SCAN_e": 1.61, "against": "the line of Ga in the perfect crystal", "shift_eV": {"r²SCAN": 0.45, "HSE06": 0.46, "PBEsol": 0.44}, "agreement_between_methods": "The three methods agree on the sign. They span 0.02 eV, or 4% of their mean size.", "parts_in_r²SCAN_eV": {"initial_state": 0.48, "screening": -0.03}, "alignment_and_images_included_in_r²SCAN_eV": 0.39, "reference_sites_in_r²SCAN": [{"neighbours": "4 N at 1.95 Å", "Bader_charge_e": 1.61}]}], "structure_in_r²SCAN": {"shape": "One Zr lies on a 4-fold site of Ga, with 4 N at 2.05 to 2.06 Å.", "largest_force_eV_per_Å": 0.02, "triplet_above_the_closed_shell_at_this_structure_and_k_point_eV": 3.17, "nearest_and_most_shifted_atoms": {"columns": "atom, x, y and z (Å from the defect's middle), Bader charge (e), and initial-state shift (eV; Ga 2p and N 1s) from its own site in the perfect crystal, or for one of the defect's own atoms from its reference", "rows": ["Zr1 0.000 0.000 0.000 +2.29 –", "N2 1.694 -0.976 -0.620 -1.66 +0.32", "N3 0.000 1.955 -0.619 -1.66 +0.33", "N4 -1.695 -0.974 -0.620 -1.66 +0.32", "N5 0.000 0.000 2.061 -1.65 +0.40", "N6 0.001 0.001 -3.123 -1.63 +0.58", "Ga7 -1.632 -0.940 -2.590 +1.61 +0.47", "Ga8 0.002 1.887 -2.588 +1.61 +0.48", "Ga9 1.633 -0.942 -2.589 +1.61 +0.47", "Ga10 -1.625 -2.812 0.056 +1.61 +0.46", "Ga11 1.623 -2.813 0.057 +1.61 +0.46", "Ga12 1.629 2.811 0.058 +1.61 +0.46", "Ga13 -1.626 2.814 0.057 +1.61 +0.46", "Ga14 3.251 0.003 0.058 +1.61 +0.46", "Ga15 -3.252 0.004 0.056 +1.61 +0.46", "Ga16 -1.623 -0.935 2.675 +1.61 +0.47", "Ga17 1.623 -0.935 2.677 +1.61 +0.48", "Ga18 0.000 1.873 2.677 +1.61 +0.48"]}, "primitive_cell_Å": ["3.1839 0.0000 0.0000", "-1.5920 2.7574 0.0000", "0.0000 0.0000 5.1846"], "supercell_matrix": [[3, -1, 1], [-2, -3, 2], [1, -2, -2]], "nearest_image_Å": 12.6}, "run_times": ["r²SCAN relaxation in VASP, with core levels and a triplet's single point (156 atoms): 756 s on 16 vCPUs (Intel Xeon).", "r²SCAN relaxation of the perfect cell in VASP, with core levels (156 atoms): 701 s on 16 vCPUs (AMD EPYC).", "r²SCAN single point in VASP, and its Bader charges in critic2, 2 runs (156 atoms): 450 to 605 s each on 16 vCPUs (AMD EPYC).", "r²SCAN single points without a core hole and with each, in VASP, from a semilocal warm-up, 3 runs (156 atoms): 970 to 2,379 s each on 16 vCPUs (AMD EPYC).", "HSE06 single point without a core hole, in VASP, from a semilocal warm-up, 2 runs (156 atoms): 2,587 to 3,015 s each on 16 vCPUs (AMD EPYC).", "HSE06 single point with a core hole, in VASP, from a semilocal warm-up, 5 runs (156 atoms): 1,774 to 2,472 s each on 16 vCPUs (AMD EPYC, Intel Xeon).", "PBEsol single points without a core hole and with each, in VASP, from a semilocal warm-up, 3 runs (156 atoms): 486 to 1,387 s each on 16 vCPUs (AMD EPYC).", "PBEsol single point without a core hole, in VASP, from a semilocal warm-up (156 atoms): 181 s on 16 vCPUs (Intel Xeon)."]}